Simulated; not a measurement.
{"formula": "Zn4Se3S", "space_group": "R3m", "property": "point defect", "of": {"defect": "F on Se's site", "site": ["Se", "3a", 0, 0, 0.8081]}, "method": {"name": "HSE06 supercell at one k-point, with the atoms held where r²SCAN left them after a search in PBEsol, and corrected for its size", "program": "VASP 6.6.1, with our DFT code for the band gap and the permittivities, and pydefect 0.10.1 for the correction", "known_error": "Twenty donors' levels were 0.13 eV from measured ones on average, but the eight deeper than 0.1 eV were 0.3 off and the worst 1.2."}, "notes": ["Only the nearest neighbours are listed, so longer bonds may be left out.", "The remaining notes are on the crystal's structure and ground state.", "The gap in r²SCAN is typically 20 to 30% too narrow, by our tests."], "caution": "Some of these results are doubtful; see the notes after them.", "values": {"host_band_gap_eV": 2.47, "stable_charges": [1, -1], "transition_levels": [{"charges": "+1/-1", "above_valence_band_eV": 2.05, "below_conduction_band_eV": 0.42}]}, "structure": {"cell": {"a": 3.957, "c": 38.791}, "sites": [["Zn", "3a", 0, 0, 0], ["Zn", "3a", 0, 0, 0.2482], ["Zn", "3a", 0, 0, 0.4966], ["Zn", "3a", 0, 0, 0.7448], ["Se", "3a", 0, 0, 0.3114], ["Se", "3a", 0, 0, 0.5598], ["Se", "3a", 0, 0, 0.8081], ["S", "3a", 0, 0, 0.0602]], "relaxed_in": "r²SCAN", "starting_structure": "a calculated one from the Alexandria database"}, "ground_state": {"method": "r²SCAN", "program": "our DFT code", "energy_above_hull_meV_per_atom": 9, "magnetic_order": "none"}, "notes_on_the_results": {"notes": ["Charges from +1 to −1 were calculated, in a supercell of 56 atoms whose images lie 10.5 Å apart. There, at one mean-value k-point, away from Γ, VASP relaxed 14 defect structures with PBEsol, and then, with r²SCAN, the best at each charge that the defect held. A relaxation stops, often at its first step in the second functional, once it is predicted to gain under 4 meV more in the first or 8 meV in the second, and that gain is counted. One that runs out of steps may have up to 50 meV left. The size correction (after Kumagai and Oba) uses a static permittivity of 9.2 to 9.3 by axis. Of three sites it is on the one that is lowest at a charge of +1, by 0.23 and 0.23 eV in PBEsol. Its other charges were started only there, and on another site its levels may differ.", "VASP then ran HSE06 on four of the defect's structures and on the perfect cell, with the atoms held. Those are the states that were stable in r²SCAN or might become so, and the hybrid hasn't tested any other charge. The valence-band top is the perfect cell's highest level, moved by r²SCAN's step from its k-point to the true top, and the gap of 2.5 eV is HSE06's by our DFT code.", "As the Fermi level rises through the gap, the defect's charge goes from +1 to −1. (+1/−1) lies 2.05 eV above the valence-band top and 0.42 eV below the conduction-band bottom. It takes more than one electron at once (negative U), and there the charge 0 lies 0.39 eV higher.", "Counting from the valence-band top, the study from r²SCAN's energies, in the same gap, has (+1/−1) at 1.90 eV.", "At a charge of +1, it has 3 Zn at 2.09 to 2.46 Å, where Se had 4 Zn at 2.44 Å (of which 1 Zn is now 3.46 Å away), and lies 0.5 Å off the site. At a charge of −1, it has 2 Zn at 1.99 Å, where Se had 4 Zn at 2.44 Å (of which 2 Zn are now 2.81 to 2.93 Å away), and lies 1.2 Å off the site, and 2 Zn atoms have moved 0.7 to 0.8 Å towards the defect's site.", "HSE06 often makes so wide a gap too narrow, by a few tenths of an eV or, in the widest, by over 2 eV, so levels may lie further from one edge or both than is given, and one just inside the true gap may be missed."]}, "run_times": {"this_property": ["Our DFT code, r²SCAN single point (8 atoms, 64 k-points): 6 s on 4 vCPUs (Intel Xeon Platinum 8488C).", "Our DFT code, HSE06 single point (8 atoms, 64 k-points): 29 s on 16 vCPUs (AMD EPYC).", "Our DFT code, r²SCAN single point with band energies (8 atoms, 121 k-points, bands at 4 k-points): 11 s on 4 vCPUs (Intel Xeon Platinum 8488C).", "Our DFT code, r²SCAN DFPT Γ-point phonons, permittivity and Born charges with their ground state (8 atoms, 100 k-points, further k-points of its own for the field's response): 3.2 min on 4 vCPUs (AMD EPYC 7R32).", "pydefect, finite-size charge corrections, 21 runs: 2 to 3 s each on 4 vCPUs (AMD EPYC), summing to 48 s.", "Its runs, timed or not, include those on the perfect crystal, and the semilocal search for the defect's structures."]}}